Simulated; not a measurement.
{"formula": "HfZrO4", "space_group": "I4_1/a", "property": "Seebeck coefficient against doping and temperature", "of": {"carriers": "holes"}, "method": {"name": "Boltzmann equation at a constant relaxation time, on HSE06's bands with spin–orbit coupling, as our own script fitted them to its levels and r²SCAN's", "program": "The DFT code and BoltzTraP2 26.3.1", "known_error": "In our only tests with gaps over 1 eV in r²SCAN, on three oxides and TiCoSb, whose gaps reach 2.2 eV, it fell short of all 14 measured coefficients, typically by a third."}, "notes": ["BoltzTraP2 interpolated the bands from 318 k-points that symmetry leaves distinct, and misses further points near the edges by about 2 meV.", "Each mass is that of one parabolic band with as many holes and the same conductivity or Seebeck coefficient.", "The values without an axis are for grains of all orientations side by side.", "While one sign of carrier conducts, the coefficient depends on how the relaxation time changes with energy, and not on its length. The second set of values has scattering in proportion to the density of states, which in doped crystals missed measurements by more, nearly always falling short, and sometimes had the wrong sign.", "Doping only moves the Fermi level in the static crystal's bands, which is crude at 10²¹ per cm³. Phonon drag and polarons are left out, and whether the crystal can be so doped or so heated isn't calculated.", "The remaining notes are on the crystal's structure and ground state.", "The gap in r²SCAN is typically 20 to 30% too narrow, by our tests."], "caution": "Some of these results are doubtful; see the notes after them.", "values": {"net_doping_per_cm3": [1e+18, 1e+19, 1e+20, 1e+21], "seebeck_coefficient_microvolt_per_K": {"300 K": [770, 572, 376, 193], "600 K": [858, 660, 462, 267], "900 K": [899, 701, 502, 305]}, "seebeck_coefficient_with_scattering_by_density_of_states_microvolt_per_K": {"300 K": [654, 457, 267, 123], "600 K": [797, 598, 402, 218], "900 K": [860, 662, 464, 272]}, "seebeck_coefficient_by_axis_microvolt_per_K": {"a": {"300 K": [754, 556, 361, 185], "600 K": [853, 654, 457, 263], "900 K": [897, 698, 500, 304]}, "c": {"300 K": [794, 596, 397, 202], "600 K": [864, 666, 468, 271], "900 K": [902, 703, 505, 307]}}, "conductivity_over_relaxation_time_1e18_per_ohm_m_s": {"300 K": [0.015, 0.15, 1.5, 14], "600 K": [0.013, 0.13, 1.3, 12], "900 K": [0.011, 0.11, 1.1, 11]}, "conductivity_over_relaxation_time_by_axis_1e18_per_ohm_m_s": {"a": {"300 K": [0.014, 0.14, 1.4, 12], "600 K": [0.011, 0.11, 1.1, 10], "900 K": [0.0092, 0.092, 0.92, 9.0]}, "c": {"300 K": [0.018, 0.18, 1.9, 19], "600 K": [0.017, 0.17, 1.7, 17], "900 K": [0.015, 0.15, 1.5, 15]}}, "fermi_level_below_the_valence_band_top_eV": {"300 K": [-0.15, -0.09, -0.03, 0.04], "600 K": [-0.38, -0.26, -0.14, -0.02], "900 K": [-0.63, -0.45, -0.27, -0.08]}, "conductivity_mass_in_electron_masses": {"300 K": [1.8, 1.8, 1.8, 2.0], "600 K": [2.2, 2.2, 2.2, 2.3], "900 K": [2.5, 2.5, 2.5, 2.6]}, "seebeck_mass_in_electron_masses": {"300 K": [8.5, 8.5, 8.6, 9.0], "600 K": [8.4, 8.4, 8.4, 8.4], "900 K": [7.7, 7.7, 7.7, 7.6]}, "highest_power_factor_over_relaxation_time_1e10_W_per_m_K2_s": {"300 K": 53, "600 K": 87, "900 K": 100}, "doping_at_that_power_factor_per_cm3": {"300 K": 1e+21, "600 K": 1e+21, "900 K": 1e+21}, "seebeck_coefficient_at_that_power_factor_microvolt_per_K": {"300 K": 193, "600 K": 267, "900 K": 305}, "gap_of_these_bands_eV": 5.98}, "structure": {"origin_choice": 2, "cell": {"a": 5.076, "c": 10.43}, "sites": [["Hf", "4a", 0, 0.25, 0.125], ["Zr", "4b", 0, 0.25, 0.625], ["O", "16f", 0.2486, -0.0012, 0.7768]], "relaxed_in": "r²SCAN", "starting_structure": "a calculated one from the Materials Project"}, "ground_state": {"method": "r²SCAN", "program": "dft", "energy_above_hull_meV_per_atom": 38, "magnetic_order": "none"}, "notes_on_the_results": {"notes": ["The bands are r²SCAN's, corrected by a fit to HSE06's own levels at 38 k-points. Near the edges the fit misses a point that is left out of it by about 4 meV, on average.", "The bands have a gap of 5.98 eV, against a gap of 4.87 eV in r²SCAN with spin–orbit coupling.", "Within 0.3 eV of their top, the valence bands have maxima at the zone-boundary point k = (0, 0, 1) (one valley, shared by 2 bands), at a point near k = (0.45, 0, 0) (4 valleys, 0.02 eV lower), at Γ (one valley, shared by 4 bands, 0.05 eV lower) and at Γ (one valley, 0.17 eV lower). Here k is in the reciprocal axes of the conventional cell. Valleys with a barrier of under 15 meV between them count as one.", "The highest power factor is sought among the dopings of 10¹⁷ to 10²¹ per cm³ that give the coefficient the carriers' own sign, and leave the Fermi level within 0.5 eV of the gap. At 300, 600 and 900 K it is still rising at one of those limits."]}, "run_times": {"this_property": ["r²SCAN+SOC single point with band energies, 7 runs (12 atoms, 75 k-points): from 6 s (bands at 8 k-points) to 20 s (bands at 92 k-points) on 16 vCPUs (AMD EPYC), summing to 95 s.", "Gaussian-process model of a hybrid's correction to the bands, 3 runs: 3 s each on 4 vCPUs (AMD EPYC), summing to 9 s.", "HSE06+SOC single point with band energies, 2 runs (12 atoms, 32 k-points, light settings): 51 s (bands at 12 k-points) and 64 s (bands at 18 k-points) on 16 vCPUs (AMD EPYC).", "BoltzTraP2, band interpolation and Boltzmann transport (12 atoms, 16 bands, 318 irreducible k-points): 9 s on 4 vCPUs (AMD EPYC).", "BoltzTraP2, band interpolation and search for valleys (12 atoms, 16 bands, 318 irreducible k-points): 4 s on 4 vCPUs (AMD EPYC).", "Together these used 57 vCPU-minutes."]}}